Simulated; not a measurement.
{"formula": "LaPtCu2Ga2", "space_group": "Cmmm", "property": "plasma frequency and Fermi velocity", "method": {"name": "r²SCAN", "program": "The DFT code and BoltzTraP2 26.3.1", "known_error": "In our tests on 28 metals, its plasma frequencies missed the measured ones by 13% in the median and were mostly too high, most of all in the magnets Fe and FeSn, at 1.7 and 2.6 times the measured."}, "notes": ["BoltzTraP2 interpolated the bands from 2237 irreducible k-points. The sums over the Fermi surface are at 300 K, without spin–orbit coupling. The plasma frequency is Drude's, unscreened. All electrons are taken to have one mean free path λ, which isn't calculated. Correlations that make electrons heavier are left out."], "structure": {"cell": {"a": 5.366, "b": 9.769, "c": 3.949}, "sites": [["La", "2a", 0, 0, 0], ["Pt", "2c", 0.5, 0, 0.5], ["Cu", "4f", 0.25, 0.25, 0.5], ["Ga", "4i", 0, 0.3237, 0]], "relaxed_in": "r²SCAN", "starting_structure": "a calculated one from the Open Quantum Materials Database"}, "values": {"plasma_frequency_eV": 5.26, "rms_fermi_velocity_1e5_m_per_s": 5.84, "resistivity_times_mean_free_path_1e-16_ohm_m2": 11.0, "lowest_plasma_frequency_eV": 4.56, "highest_plasma_frequency_eV": 6.2, "resistivity_times_mean_free_path_along_best_axis_1e-16_ohm_m2": 9.02, "resistivity_times_mean_free_path_along_worst_axis_1e-16_ohm_m2": 13.2}, "ground_state": {"method": "r²SCAN", "program": "dft", "energy_above_hull_meV_per_atom": 108, "magnetic_order": "none"}, "notes_on_the_results": {"notes": ["The plasma frequency is 6.20 eV along c, 4.87 along a and 4.56 along b, with a root mean square of 5.26. On their own k-mesh, these sums have 0.54 states per eV and atom at the Fermi level.", "The resistivity times λ is 9.02 × 10⁻¹⁶ Ω m² along c, 11.7 along a and 13.2 along b, with a harmonic mean of 11.0."]}, "run_times": {"this_property": ["r²SCAN single point with band energies (6 atoms, 420 k-points, bands at 138 k-points): 20 s on 4 vCPUs (Intel Xeon).", "r²SCAN single point with band energies, 7 runs (6 atoms, 420 k-points): from 8 s (bands at 325 k-points) to 18 s (bands at 320 k-points) on 16 vCPUs, summing to 72 s.", "BoltzTraP2, band interpolation and Boltzmann transport, 4 runs (6 atoms, 4 bands): from 6 s (325 irreducible k-points) to 37 s (2,237 irreducible k-points) on 4 vCPUs (AMD EPYC), summing to 62 s.", "Together these used 25 vCPU-minutes."]}}